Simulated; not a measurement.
{"formula": "Ir0.254Ag0.746", "space_group": "Fm-3m", "property": "random alloy", "of": {"alloy": "Ir1-xAgx", "x": 0.746}, "method": {"name": "r²SCAN on a special quasirandom cell of 63 atoms, at 0 K and without the entropy of mixing", "program": "The DFT code, and icet 4.0 for the arrangement", "known_error": "In our tests on six alloys of two metals, the mixing energy missed the measured or fitted one by 17 meV per atom on average, and by 48 in Cu–Au."}, "notes": ["Neither end member was found to have moments, and the cell was calculated without spin.", "The distances are means over each shared site's 12 nearest atoms.", "The formation energy is relative to fcc Ag and fcc Ir.", "Our list of phases has no other structure of this formula, so none was compared."], "structure": {"cell": {"a": 4.034}, "sites": [[{"Ir": 0.254, "Ag": 0.746}, "4a", 0, 0, 0]], "relaxed_in": "r²SCAN", "starting_structure": "one between the relaxed Ir and Ag, both begun in the structure of Ir, which is a measured one from the Crystallography Open Database"}, "values": {"mixing_energy_meV_per_atom": 260.4, "interaction_parameter_eV_per_shared_site": 1.375, "formation_energy_eV_per_atom": 0.26, "density_g_per_cm3": 13.08, "volume_Å3_per_atom": 16.41, "volume_above_vegards_law_percent": -0.3, "mean_nearest_neighbour_distances_Å": {"Ir–Ir": 2.68, "Ir–Ag": 2.89, "Ag–Ag": 2.86}}, "ground_state": {"method": "r²SCAN", "program": "dft", "energy_above_hull_meV_per_atom": 262}, "notes_on_the_results": {"notes": ["The mixing energy takes the end members on their usual meshes, and would be 262.4 meV per atom with them on the cell's own k-points. In our tests on small cells of metals, the k-points left errors of up to 4 meV per atom in the mixing energy.", "The structure is the supercell's average, in Ir's symmetry, and the atoms lie up to 0.33 Å from its sites. A learned potential took the relaxation's first steps, and DFT finished it."]}, "run_times": {"this_property": ["r²SCAN single point, 10 runs: from 1 s (1 atom, 16×16×16 k-mesh, light settings) to 13 s (1 atom, 6,300 k-points) on 4 vCPUs (AMD EPYC), summing to 51 s.", "r²SCAN single point (63 atoms, 100 k-points): 25 min on 16 vCPUs (AMD EPYC).", "r²SCAN relaxation, 4 runs (1 atom): from 4 s (18×18×18 k-mesh, 5 steps) to 8 s (23×23×23 k-mesh, 4 steps) on 4 vCPUs (AMD EPYC), summing to 25 s.", "r²SCAN relaxation (63 atoms, 48 k-points, 6 steps): 80 min on 16 vCPUs (AMD EPYC).", "r²SCAN single point with band energies, 2 runs (1 atom, 14×14×14 k-mesh): 2 s (bands at 413 k-points) and 2 s (bands at 376 k-points) on 4 vCPUs (AMD EPYC).", "r²SCAN single point with density of states (1 atom, 21×21×21 k-mesh): 2 s on 4 vCPUs (AMD EPYC).", "r²SCAN+SOC single point with density of states (1 atom, 21×21×21 k-mesh): 8 s on 4 vCPUs (AMD EPYC).", "The learned potential PET-MAD, first guess at the structure, which DFT may not use (1 atom): 13 s on 4 vCPUs (AMD EPYC).", "The learned potential PET-MAD, relaxations of the shaken end members, with the choice of their supercell (63 atoms): 45 s on 4 vCPUs (AMD EPYC).", "icet and the learned potential PET-MAD, search for a special quasirandom structure, and its relaxation to start DFT from (63 atoms): 44 s on 4 vCPUs (Intel Xeon).", "Together these used 28 vCPU-hours.", "Of these, the runs added for a random alloy's supercell used 28 vCPU-hours.", "Its runs, timed or not, include those on its pure end members."]}}